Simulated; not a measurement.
{"formula": "RbGaH2", "space_group": "Pnma", "property": "spin–orbit splittings at the band edges", "method": {"name": "r²SCAN with spin–orbit coupling", "program": "dft", "known_error": "In our tests on 11 semiconductors with no atom heavier than tellurium, r²SCAN's split-off energies were typically 5% under the measured ones (in Carrier and Wei, arXiv:cond-mat/0403409), while its gaps are usually too narrow, and its spin splittings have had only one test against measurement (Sakano et al., arXiv:1205.3005)."}, "notes": ["The bands, and so the gap, were made self-consistent with spin–orbit coupling, with no atom moved.", "The crystal has an inversion, which with time reversal keeps every level twofold, so no band's spins are split.", "Coordinates of k are in the reciprocal axes of the conventional cell.", "The remaining notes are on the crystal's structure and ground state.", "The gap in r²SCAN is typically 20 to 30% too narrow, by our tests."], "structure": {"cell": {"a": 7.464, "b": 4.488, "c": 9.462}, "sites": [["Rb", "4c", 0.1235, 0.25, 0.1746], ["Ga", "4c", 0.0629, 0.25, 0.5342], ["H", "4c", 0.1003, 0.25, 0.7057], ["H", "4c", 0.2757, 0.25, 0.4821]], "relaxed_in": "r²SCAN", "starting_structure": "a measured one, of the deuterated compound, from the Crystallography Open Database"}, "values": {"r²SCAN_gap_without_the_coupling_eV": 1.76, "r²SCAN_gap_with_the_coupling_eV": 1.76, "valence_top_at": "Γ", "conduction_bottom_at": "near k = (0.46, 0, 0)", "valence_spin_splitting_meV": 0, "valence_spin_splitting_coefficient_α_eV_Å": 0, "conduction_spin_splitting_meV": 0, "conduction_spin_splitting_coefficient_α_eV_Å": 0}, "ground_state": {"method": "r²SCAN", "program": "dft", "energy_above_hull_meV_per_atom": 0, "magnetic_order": "none"}, "notes_on_the_results": {"notes": ["Without the coupling, neither edge is a threefold level that lies clear of the other bands, so no split-off energy is given."]}, "run_times": {"this_property": ["r²SCAN+SOC single point with band energies (16 atoms, 45 k-points, with a search for the band edges over many further k-points): 12 s on 16 vCPUs (AMD EPYC)."]}}